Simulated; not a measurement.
{"formula": "CuScSe2", "space_group": "P2_1/c", "property": "electric field gradients and quadrupole couplings", "method": {"name": "r²SCAN", "program": "dft", "known_error": "In our tests on 74 crystals, 83 quadrupole couplings of various elements lay typically 10% from the measured ones, and within 25% four times in five, though small ones can be far off."}, "notes": ["The gradients are for atoms at rest. Vzz is the tensor's principal value of largest size. A coupling is the size of eQVzz/h, for the isotope's tabulated quadrupole moment Q (Stone, IAEA, INDC(NDS)-0833, 2021). A site's number counts its element's sites in the structure's order.", "The remaining notes are on the crystal's structure and ground state.", "r²SCAN puts Cu's and Ag's filled d levels too high, so such a compound's gap is typically 0.6 to 1.1 eV too narrow, and can close."], "caution": "Some of these results are doubtful; see the notes after them.", "structure": {"cell": {"a": 9.222, "b": 7.77, "c": 12.672, "beta": 132.96}, "sites": [["Cu", "4e", 0.1686, 0.0017, 0.3953], ["Cu", "4e", 0.3283, 0.2489, 0.3541], ["Sc", "4e", 0.001, 0.2432, 0.5056], ["Sc", "4e", 0.4958, 0.4989, 0.2402], ["Se", "4e", 0.1614, 0.504, 0.7004], ["Se", "4e", 0.1695, 0.5053, 0.2081], ["Se", "4e", 0.3342, 0.7468, 0.5425], ["Se", "4e", 0.3332, 0.2422, 0.0481]], "relaxed_in": "r²SCAN", "starting_structure": "a calculated one from the Alexandria database"}, "values": {"sites": {"Cu1": {"Vzz_1e21_V_per_m2": 0.82, "asymmetry": 0.31, "Vzz_axis": "towards a neighbouring Se", "isotope": "63Cu", "quadrupole_coupling_size_MHz": 4.38, "highest_NQR_line_MHz": 2.23}, "Cu2": {"Vzz_1e21_V_per_m2": 0.62, "asymmetry": 0.3, "Vzz_axis": "towards a neighbouring Se", "isotope": "63Cu", "quadrupole_coupling_size_MHz": 3.31, "highest_NQR_line_MHz": 1.68}, "Sc1": {"Vzz_1e21_V_per_m2": 0.183, "asymmetry": 0.56, "isotope": "45Sc", "quadrupole_coupling_size_MHz": 0.975, "highest_NQR_line_MHz": 0.202}, "Sc2": {"Vzz_1e21_V_per_m2": 0.46, "asymmetry": 0.56, "isotope": "45Sc", "quadrupole_coupling_size_MHz": 2.46, "highest_NQR_line_MHz": 0.511}, "Se1": {"Vzz_1e21_V_per_m2": 9.67, "asymmetry": 0.69}, "Se2": {"Vzz_1e21_V_per_m2": -8.0, "asymmetry": 0.85}, "Se3": {"Vzz_1e21_V_per_m2": -9.02, "asymmetry": 0.83}, "Se4": {"Vzz_1e21_V_per_m2": 9.64, "asymmetry": 0.75}}}, "ground_state": {"method": "r²SCAN", "program": "dft", "energy_above_hull_meV_per_atom": 0, "magnetic_order": "none"}, "notes_on_the_results": {"notes": ["By Löwdin's projections, Cu1's d orbitals hold 9.80 electrons, and dxy + dx²−y² − (dxz + dyz)/2 − dz² is 0.00, with z along the axis of Vzz; Cu2's d orbitals hold 9.80 electrons, and dxy + dx²−y² − (dxz + dyz)/2 − dz² is +0.01, with z along the axis of Vzz. These counts move charge from anions to cations, so they compare only between sites with like neighbours, and to about 0.03 electron. A positive imbalance makes Vzz more positive, but uneven p orbitals, which aren't counted, often outweigh it.", "Where the asymmetry is near 1, Vzz's sign and axis say little."]}, "run_times": {"this_property": ["r²SCAN single point with electric field gradients (32 atoms, 54 k-points): 36 s on 16 vCPUs (Intel Xeon).", "r²SCAN single point (32 atoms, 54 k-points): 66 s on 16 vCPUs (Intel Xeon).", "Together these used 27 vCPU-minutes."]}}